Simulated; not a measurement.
{"formula": "Li2AlF5", "space_group": "Cmcm", "property": "orbital make-up of the electronic states", "method": {"name": "r²SCAN, with Löwdin's projections of the states", "program": "our DFT code", "known_error": "In our tests on 61 crystals, our DFT code and VASP agreed within 0.05 eV on a centre and 1 point on a share nine times in ten, but another choice of orbitals often changes a share by 10 to 60% of itself, and typically moves a centre by 0.1 eV, or by 0.3 for an early metal's d and 0.7 for a metal's p."}, "notes": ["Our DFT code projects the states on free atoms' orbitals, made orthogonal by Löwdin's method, and our own script averages over energy, so counts and shares are approximate.", "A shell's centre is the mean energy of the middle 80% of its filled states, over all its element's atoms, and its marks are the means around their 10% and 90% points. Its count includes its share of the bonds, so a formally empty shell has one too.", "What a shell has below the lowest energy that is counted, as in the 2s bands of N, O and F, is left out, so its count can be short.", "Energies are from the valence-band top, and states are counted down to −12 eV. A shell may have gaps between its marks, so its centre is a mean and needn't be a level. Weight in a distant band can pull a mark far out, and the centre too.", "The shares of the highest filled and the lowest empty state are means over any states that are degenerate with them. Those within 0.3 eV can differ, since a flatter band nearby can outweigh that state.", "The remaining notes are on the crystal's structure and ground state.", "The gap of a halide in r²SCAN is typically 25 to 35% too narrow, by our tests."], "caution": "Some of these results are doubtful; see the notes after them.", "values": {"filled_shells": {"Al 3p": {"electrons_per_atom": 0.5, "centre_eV": -3.14, "lower_mark_eV": -4.9, "upper_mark_eV": -1.5}, "F 2p": {"electrons_per_atom": 5.7, "centre_eV": -1.64, "lower_mark_eV": -3.7, "upper_mark_eV": -0.4}}, "shares_within_0.3_eV_of_the_valence_band_top_percent": {"F 2p": 100}, "shares_within_0.3_eV_of_the_conduction_band_bottom_percent": {"F 2p": 1, "Al 3p": 1, "the rest": 97}, "shares_of_the_highest_filled_state_percent": {"F 2p": 100}, "shares_of_the_lowest_empty_state_percent": {"the rest": 100}}, "structure": {"cell": {"a": 3.602, "b": 9.882, "c": 9.649}, "sites": [["Li", "8f", 0, 0.1214, 0.0661], ["Al", "4c", 0, 0.8132, 0.25], ["F", "4c", 0, 0.2984, 0.25], ["F", "8f", 0, 0.0606, 0.6195], ["F", "8f", 0, 0.3133, 0.6129]], "relaxed_in": "r²SCAN", "starting_structure": "a calculated one from the Alexandria database"}, "ground_state": {"method": "r²SCAN", "program": "our DFT code", "energy_above_hull_meV_per_atom": 19, "magnetic_order": "none"}, "notes_on_the_results": {"notes": ["The rest of the states lies in shells that aren't named, such as most elements' outer s, or in no orbital, as between the atoms. At the conduction-band bottom it is so large that the named shells are a poor description. Most metals' empty p shells aren't projected on, so their neighbours' counts and shares take in part of that weight."]}, "run_times": {"this_property": ["Our DFT code, r²SCAN single point with density of states (16 atoms, 192 k-points, 1,536-point k-mesh for the density of states): 29 s on 16 vCPUs (Intel Xeon)."]}}